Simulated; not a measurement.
{"formula": "HoGa", "space_group": "Cmcm", "property": "plasma frequency and Fermi velocity", "method": {"name": "r²SCAN", "program": "Our DFT code and BoltzTraP2 26.3.1", "known_error": "In our tests on 28 metals, its plasma frequencies missed the measured ones by 13% in the median and were mostly too high, most of all in the magnets Fe and FeSn, at 1.7 and 2.6 times the measured."}, "notes": ["BoltzTraP2 interpolated the bands from 864 irreducible k-points. The sums over the Fermi surface are at 300 K, without spin–orbit coupling. The plasma frequency is Drude's, unscreened. All electrons are taken to have one mean free path λ, which isn't calculated. Correlations that make electrons heavier are left out.", "These are the figures of the magnetic order that is given, and can change much with that order.", "The remaining notes are on the crystal's structure and ground state.", "Ho is calculated as trivalent, with its 4f electrons held in the core, so their moment and levels are left out. Its PAW file is pslibrary's, regenerated with an added f projector that was set by agreement with VASP."], "caution": "The crystal's structure or ground state is in some doubt; see the notes after the results.", "structure": {"cell": {"a": 4.289, "b": 10.753, "c": 4.034}, "sites": [["Ho", "4c", 0, 0.139, 0.25], ["Ga", "4c", 0, 0.4249, 0.25]], "relaxed_in": "r²SCAN", "starting_structure": "a calculated one from the Materials Project"}, "values": {"plasma_frequency_eV": 3.29, "rms_fermi_velocity_1e5_m_per_s": 4.22, "resistivity_times_mean_free_path_1e-16_ohm_m2": 20.2, "lowest_plasma_frequency_eV": 2.69, "highest_plasma_frequency_eV": 3.81, "resistivity_times_mean_free_path_along_best_axis_1e-16_ohm_m2": 14.9, "resistivity_times_mean_free_path_along_worst_axis_1e-16_ohm_m2": 29.2, "spin_polarisation_of_current_percent": 36}, "ground_state": {"method": "r²SCAN", "program": "our DFT code", "energy_above_hull_meV_per_atom": 0, "magnetic_order_without_4f_moments": "ferromagnetic"}, "notes_on_the_results": {"notes": ["The plasma frequency is 3.81 eV along c, 3.27 along a and 2.69 along b, with a root mean square of 3.29.", "The resistivity times λ is 14.9 × 10⁻¹⁶ Ω m² along c, 21.2 along a and 29.2 along b, with a harmonic mean of 20.2.", "The mean plasma frequency is 2.71 eV for the majority spin and 1.86 eV for the minority spin, which add in squares. In these sums the two spins have 0.37 and 0.17 states per eV and atom, with root-mean-square velocities of 4.19 and 4.29 × 10⁵ m/s. With one relaxation time, the current's spin polarisation is 36%, in favour of the majority spin.", "The remaining notes are on the crystal's structure and ground state.", "DFT often gives a metal weak moments, outside its 4f shells, that the real one lacks, so this one's may not be real."]}, "run_times": {"this_property": ["Our DFT code, r²SCAN single point with band energies, 5 runs (4 atoms, 2,304 k-points, spin-polarised): from 20 s (bands at 360 k-points) to 25 s (bands at 864 k-points) on 16 vCPUs (AMD EPYC), summing to 1.9 min.", "BoltzTraP2, band interpolation and Boltzmann transport, 3 runs (4 atoms, 10 bands): from 6 s (360 irreducible k-points) to 11 s (864 irreducible k-points) on 4 vCPUs (AMD EPYC), summing to 24 s.", "Together these used 31 vCPU-minutes."]}}